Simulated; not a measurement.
{"formula": "BeI2", "space_group": "Ibam", "property": "point defect", "of": {"defect": "Te on I's site"}, "method": {"name": "DD-RSH-CAM supercell at one k-point, with the atoms held where r²SCAN+rVV10 left them after a search in PBEsol, and corrected for its size", "program": "VASP 6.6.1, with our DFT code for the band gap and the permittivities, and pydefect 0.10.1 for the correction", "known_error": "Four deep acceptors' levels were 0.4 to 1.2 eV deeper than measured."}, "notes": ["Charges from +1 to −1 were calculated, in a supercell of 48 atoms whose images lie 12.0 Å apart. There, at one mean-value k-point, away from Γ, VASP relaxed ten defect structures with PBEsol, and then, with r²SCAN+rVV10, the best at each charge that the defect held. A relaxation stops, often at its first step in the second functional, once it is predicted to gain under 4 meV more in the first or 8 meV in the second, and that gain is counted. One that runs out of steps may have up to 50 meV left. The size correction (after Kumagai and Oba) uses a static permittivity of 4.0 to 6.1 by axis.", "Only the nearest neighbours are listed, so longer bonds may be left out.", "The remaining notes are on the crystal's structure and ground state.", "A real form can lie above another if it is made at high pressure or temperature. DFT can also misrank two forms, as r²SCAN puts rutile above anatase, and hcp Co above bcc.", "The gap of a halide in r²SCAN+rVV10 is typically 25 to 35% too narrow, by our tests.", "With spin–orbit coupling a gap in r²SCAN+rVV10 is usually too narrow, so it needn't be nearer the real one than the gap without."], "caution": "The crystal's structure or ground state is in some doubt; see the notes after the results.", "values": {"host_band_gap_eV": 5.88, "stable_charges": [1, 0, -1], "transition_levels": [{"charges": "+1/0", "above_valence_band_eV": 1.44, "below_conduction_band_eV": 4.44}, {"charges": "0/-1", "above_valence_band_eV": 2.87, "below_conduction_band_eV": 3.02}]}, "structure": {"cell": {"a": 5.985, "b": 11.329, "c": 6.01}, "sites": [["Be", "4a", 0, 0, 0.25], ["I", "8j", 0.224, 0.1186, 0]], "relaxed_in": "r²SCAN+rVV10", "starting_structure": "a measured one from the Crystallography Open Database"}, "ground_state": {"method": "r²SCAN+rVV10", "program": "our DFT code", "energy_above_hull_meV_per_atom": 13, "magnetic_order": "none"}, "notes_on_the_results": {"notes": ["VASP then ran DD-RSH-CAM on three of the defect's structures and on the perfect cell, with the atoms held. Those are the states that were stable in r²SCAN or might become so, and the hybrid hasn't tested any other charge. The valence-band top is the perfect cell's highest level, moved by r²SCAN's step from its k-point to the true top, and the gap of 5.9 eV is DD-RSH-CAM's by our DFT code. These values leave out spin–orbit coupling, which narrows the ground state's gap by 0.34 eV. DD-RSH-CAM's share of exact exchange falls from 100% at short range to 27% at long range, which is the inverse of the crystal's electronic permittivity, and is half way between at 0.4 Å.", "As the Fermi level rises through the gap, the defect's charge goes from +1 to 0, then −1. (+1/0) lies 1.44 eV above the valence-band top and 4.44 eV below the conduction-band bottom. (0/−1) lies 2.87 eV above the valence-band top and 3.02 eV below the conduction-band bottom.", "Counting from the valence-band top, the study from r²SCAN+rVV10's energies, in HSE06's gap of 4.8 eV, has (+1/0) at 0.73 eV; (0/−1) at 2.17 eV. That puts (+1/0) 4.05 eV and (0/−1) 2.61 eV below HSE06's conduction-band bottom.", "At a charge of −1, it has 2 Be at 2.31 Å, where I had 2 Be at 2.42 Å. At a charge of 0, with one unpaired electron and 82% of the atoms' spin on one Te, it has 2 Be at 2.42 Å, where I had 2 Be at 2.42 Å. At a charge of +1, it has 2 Be at 2.51 Å and 1 I at 2.80 Å, where I had 2 Be at 2.42 Å, and lies 0.6 Å off the site, and one I atom has moved 0.9 Å towards the defect's site.", "The remaining notes are on the crystal's structure and ground state.", "The crystal lies 13 meV per atom above another structure of this formula, a measured one (COD 1526855) in space group I4_1/acd."]}, "run_times": {"this_property": ["Our DFT code, r²SCAN DFPT permittivity and Born charges with their ground state (6 atoms, 48 k-points, further k-points of its own for the field's response): 19 s on 4 vCPUs (AMD EPYC).", "Our DFT code, RPA@r²SCAN dielectric matrix at one q-point with its ground state (6 atoms, 4 k-points, 850 empty bands, 150 eV screening cutoff): 13 s on 16 vCPUs (Intel Xeon).", "Our DFT code, DD-RSH-CAM single point (6 atoms, 32 k-points): 23 s on 16 vCPUs (Intel Xeon).", "Our DFT code, DD-RSH-CAM's screened stand-in single point with band energies (6 atoms, 32 k-points, bands at 4 k-points): 53 s on 16 vCPUs (Intel Xeon).", "Our DFT code, r²SCAN single point, 2 runs (6 atoms): 6 s (48 k-points) and 10 s (200 k-points) on 4 vCPUs (AMD EPYC).", "Our DFT code, r²SCAN single point with band energies, 3 runs (6 atoms, 48 k-points): from 6 s (bands at 11 k-points) to 11 s (bands at 77 k-points) on 4 vCPUs (AMD EPYC), summing to 24 s.", "Our DFT code, HSE06 single point with band energies (6 atoms, 32 k-points, bands at 4 k-points): 47 s on 16 vCPUs (Intel Xeon).", "Our DFT code, r²SCAN single point with band energies (6 atoms, 5×5×5 k-mesh, bands at 4 k-points): 6 s on 4 vCPUs (Intel Xeon).", "Our DFT code, r²SCAN DFPT Γ-point phonons, permittivity and Born charges with their ground state (6 atoms, 48 k-points, further k-points of its own for the field's response): 17 s on 16 vCPUs (Intel Xeon).", "pydefect, finite-size charge corrections, 11 runs: 1 to 3 s each on 4 vCPUs (AMD EPYC), summing to 22 s.", "Its runs, timed or not, include those on the perfect crystal, and the semilocal search for the defect's structures."]}}